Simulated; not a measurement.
{"formula": "Na2ZrSiO5", "space_group": "P2_1/c", "property": "refractive index and optical absorption", "method": {"name": "r²SCAN by independent particles, moved to HSE06's gap, without excitons, local fields, phonons or spin–orbit coupling", "program": "dft", "known_error": "In our tests on 54 crystals with direct gaps over 1.2 eV, it missed the refractive index measured below the gap by 3% on average, while Abbe numbers were about a quarter too high, and absorption near the edge was often only half the measured."}, "notes": ["The remaining notes are on the crystal's structure and ground state.", "The gap in r²SCAN is typically 20 to 30% too narrow, by our tests."], "values": {"refractive_index_at_long_wavelengths": 1.73, "electronic_permittivity": 3.0, "refractive_index_at_589_nm": 1.76, "refractive_index_at_589_nm_by_polarisation": {"nearly perpendicular to the bc plane": 1.74, "at 3° from c": 1.75, "along b": 1.77}, "birefringence_at_long_wavelengths": 0.031, "birefringence_at_589_nm": 0.035, "abbe_number": 42, "onset_of_direct_absorption_at_1_per_μm_eV": 5.9, "onset_above_band_gap_eV": 0.16, "onset_of_direct_absorption_at_10_per_μm_eV": 5.97, "direct_absorption_at_589_nm_per_μm": 0, "efficiency_of_an_ideal_solar_cell_0.5_μm_thick_by_direct_absorption_percent": 0.0}, "measured": ["Measured on Na2ZrOSiO4 (phase not stated): refractive index 1.741 (at 589 nm, least principal value).", "Measured on Na2ZrSiO5 (phase not stated): refractive index 1.79 (at 589 nm, middle principal value)."], "structure": {"cell": {"a": 13.918, "b": 5.462, "c": 13.692, "beta": 119.75}, "sites": [["Na", "4e", 0.0771, 0.234, 0.4294], ["Na", "4e", 0.1794, 0.7387, 0.8509], ["Na", "4e", 0.3198, 0.2448, 0.6702], ["Na", "4e", 0.4211, 0.7347, 0.8522], ["Zr", "4e", 0.0649, 0.2354, 0.6924], ["Zr", "4e", 0.435, 0.7379, 0.1279], ["Si", "4e", 0.1592, 0.7195, 0.592], ["Si", "4e", 0.3403, 0.223, 0.9319], ["O", "4e", 0.002, 0.5248, 0.7321], ["O", "4e", 0.0901, 0.6996, 0.9599], ["O", "4e", 0.123, 0.6028, 0.1633], ["O", "4e", 0.1348, 0.0699, 0.1047], ["O", "4e", 0.2091, 0.2229, 0.3483], ["O", "4e", 0.2918, 0.7513, 0.1416], ["O", "4e", 0.3579, 0.5674, 0.4684], ["O", "4e", 0.3824, 0.1005, 0.5407], ["O", "4e", 0.4104, 0.2124, 0.3687], ["O", "4e", 0.493, 0.0326, 0.2278]], "relaxed_in": "r²SCAN", "starting_structure": "a measured one from the Crystallography Open Database"}, "ground_state": {"method": "r²SCAN", "program": "dft", "energy_above_hull_meV_per_atom": 0, "magnetic_order": "none"}, "notes_on_the_results": {"notes": ["Every transition is moved up by 1.03 eV, which makes the least direct gap 5.74 eV, as in HSE06. That is also its band gap.", "The transition across r²SCAN's least direct gap, at Γ, is weak: its Kane energy 2|p|²/m is 0.07 eV, as a mean over polarisations. That is summed over the 4 transitions within about 0.03 eV of the lowest. The first transition at that point whose mean Kane energy is 1 eV or more lies 0.27 eV higher.", "Some polarisation reaches 1 per μm at 5.87 eV, and at 6.37 eV all of them do, a spread of 0.50 eV. The first polarisation lies along b and the last at 12° from c, 90° apart.", "Up to 13 eV, the mean ε₂, smoothed by 0.1 eV, has peaks of 0.90 at 6.1 eV, 3.6 at 7.0 eV, 3.2 at 7.8 eV and 3.2 at 11.2 eV.", "The onsets share the error of HSE06's gap. In our tests on crystals other than halides to which it gave 4 to 6 eV, HSE06 missed 14 measured band gaps by 0.4 eV on average, nearly always too narrow, and 28 edges of absorption by as much, either way."]}, "run_times": {"this_property": ["HSE06 single point with band energies (72 atoms, 12 k-points, bands at 6 k-points): 94 s on 32 vCPUs (Intel Xeon).", "r²SCAN single point with independent-particle optics (72 atoms, 24 k-points, 12-point k-mesh for the optics, 496 bands, k·p interpolation between the k-points): 66 s on 16 vCPUs (AMD EPYC).", "r²SCAN single point with independent-particle optics (72 atoms, 24 k-points, 1 k-point for the optics, 168 empty bands): 2.0 min on 16 vCPUs (Intel Xeon).", "Together these used 1.7 vCPU-hours."]}}